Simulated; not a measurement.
{"formula": "Bi3Ga5O12", "space_group": "Ia-3d", "property": "point defect", "of": {"defect": "V on Ga's site", "site": ["Ga", "24d", 0.375, 0, 0.25]}, "method": {"name": "r²SCAN supercell at one k-point, searched from several starting structures in PBEsol, relaxed in VASP, given its energies by single points in our DFT code, corrected for its size, and set against HSE06's band edges", "program": "VASP 6.6.1 for the supercells' structures, with our DFT code for their energies, our DFT code for the band edges and the permittivity, and pydefect 0.10.1 for the correction", "known_error": "Twenty-nine levels of Ti to Cu, nearly all in tetrahedral semiconductors, were 0.2 eV from measured ones on average, but both in gaps of over 3.5 eV were 0.8 too high; formation energies were 0.5 eV off for Schottky and Frenkel pairs, nearly all in halides, and a like calculation of neutral oxygen vacancies was 0.8 eV off. All those tests but the oxygen vacancies' had VASP's energies for the supercells, and not our DFT code's. The cells weren't relaxed again in our DFT code, which would usually change the energies only slightly. A capture's relaxation and emission peak are more sensitive to that."}, "notes": ["Only the nearest neighbours are listed, so longer bonds may be left out. In such a compound of Bi, HSE06's gap may be too wide as well as too narrow, and the levels' depths err with it. The edges' error also passes into the formation energies of charged states, and of those with a shallow or localised carrier.", "The remaining notes are on the crystal's structure and ground state.", "With spin–orbit coupling a gap in r²SCAN is usually too narrow, so it needn't be nearer the real one than the gap without."], "caution": "Some of these results are doubtful; see the notes after them.", "values": {"host_band_gap_eV": 4.41, "stable_charges": [2, 1, 0], "further_charges_may_be_stable": true, "transition_levels": [{"charges": "+2/+1", "above_valence_band_eV": 2.49, "below_conduction_band_eV": 1.92}, {"charges": "+1/0", "above_valence_band_eV": 2.79, "below_conduction_band_eV": 1.62}], "formation_energy_with_fermi_level_at_valence_band_top_eV": {"+2": -3.42, "+1": -0.93, "0": 1.86}, "formation_energy_with_fermi_level_in_mid_gap_eV": 0.99, "growth_for_these_energies": {"favours_the_defect": "most", "chemical_potentials_from_elements_at_0_K_eV": {"V": -4.6, "Ga": -2.09}, "in_equilibrium_with": ["the phases into which the crystal would decompose, in its place", "elemental Bi", "solid Bi₂O₃ from the Materials Project", "solid Bi₂Ga₄O₉ from the Materials Project", "solid Bi₂₄V₂O₄₁ from the Materials Project"]}, "unpaired_electrons": {"+2": 0, "+1": 1, "0": 2}, "capture_of_a_carrier": {"charge_before": 1, "captures": "hole", "zero_phonon_line_eV": 2.49, "relaxation_energy_eV": 1.03, "mean_phonon_energy_meV": 78, "huang_rhys_factor": 13.2, "classical_barrier_to_nonradiative_capture_eV": 0.52, "emission_peak_if_radiative_eV": 1.46, "emission_width_at_300_K_eV": 0.7}}, "structure": {"cell": {"a": 12.534}, "sites": [["Bi", "24c", 0.125, 0, 0.25], ["Ga", "16a", 0, 0, 0], ["Ga", "24d", 0.375, 0, 0.25], ["O", "96h", 0.0311, 0.0514, 0.6478]], "relaxed_in": "r²SCAN", "starting_structure": "a calculated one from the Alexandria database"}, "ground_state": {"method": "r²SCAN", "program": "our DFT code", "energy_above_hull_meV_per_atom": 25, "magnetic_order": "none"}, "notes_on_the_results": {"notes": ["Charges from +2 to 0 were calculated, in a supercell of 80 atoms whose images lie 10.9 Å apart. There, at one mean-value k-point, away from Γ, VASP relaxed 14 defect structures with PBEsol, and then, with r²SCAN, the best at each charge that the defect held. A relaxation stops, often at its first step in the second functional, once it is predicted to gain under 4 meV more in the first or 8 meV in the second, and that gain is counted. One that runs out of steps may have up to 50 meV left. The size correction (after Kumagai and Oba) uses a static permittivity of 54. Of two sites it is on the one that is lowest at a charge of +2, by 0.68 eV in PBEsol. Its other charges were started only there, and on another site its levels may differ.", "Aligned by the mean electrostatic potential, HSE06's valence-band top lies 0.55 eV below r²SCAN's, and its conduction-band bottom 0.21 eV above r²SCAN's, whose gap is 3.65 eV with the supercell's settings. These values leave out spin–orbit coupling, which narrows the ground state's gap by 0.59 eV. Unless it is said below, a deep level stays put while those edges move, so its depth changes by that edge's shift.", "The formation energies and levels are from single points in our DFT code with r²SCAN, at the same k-point, on the structures that VASP relaxed: the perfect cell's and the defect's at charges of +2, +1 and 0. The elements' energies are our DFT code's too, as the chemical potentials are. The structures, the spins, the orbitals that decide which states count and the relaxation that follows a capture are VASP's. So are r²SCAN's own gap and band edges above, and the energy by which the perfect crystal traps a carrier, which therefore compares only roughly with the energies here.", "At a charge of +2, it has 4 O at 1.73 Å, where Ga had 4 O at 1.86 Å. At a charge of +1, with one unpaired electron and 91% of the atoms' spin on one V, it has 4 O at 1.81 Å, where Ga had 4 O at 1.86 Å. At a charge of 0, with two unpaired electrons and 97% of the atoms' spin on one V, it has 4 O at 1.90 Å, where Ga had 4 O at 1.86 Å.", "These energies put the crystal 25 meV per atom above its competing phases of other formulas, which is within the functional's error, so it is taken as level with them, which narrows the chemical potentials' range or fixes them.", "At a charge of +1 the defect can capture a hole from the valence-band top, which frees 2.49 eV. The atoms then move, by 2.1 amu^½ Å in mass-weighted distance, and give 1.03 eV to phonons, so the emission peaks at 1.46 eV. Of that relaxation, 0.34 eV is the correction for the cell's size, mostly for the ions' polarisation beyond it. The motion and its forces are only those within the cell. By the forces that set off that motion, the phonons' mean energy is 78 meV, and so the Huang–Rhys factor is 13. That makes the band 0.66 eV wide at half its height in the cold, and 0.70 eV at 300 K. The two states' parabolas cross 0.52 eV up, which is the classical barrier to capture without light. Any error in HSE06's gap passes into these energies. Stiff modes rule the phonons' mean energy, so the Huang–Rhys factor is a lower bound. This isn't the light of a transition within V's own d or f shells, which wasn't calculated. The hole is taken from its band's edge, though by this method it first traps itself in this crystal, by 0.39 eV, which would lower the zero-phonon line by as much. In our tests in GaN, this method's emission peaks were 0.15 to 0.9 eV too low.", "Where V has a partly filled d or f shell, its levels are less sure, since r²SCAN misplaces such a shell. No run was made at a negative charge, since the search stops where PBEsol shows no level of the defect's own for more electrons, so such a state isn't ruled out.", "O₂ is taken as no richer than at 1000 K and 1 bar, and all else is at 0 K. With the Fermi level less than 1.71 eV above the valence-band top its energy is below zero, so it would form until it had pushed the Fermi level back.", "The remaining notes are on the crystal's structure and ground state.", "The ground state's band edges weren't searched for again with spin–orbit coupling, so its gap with that may be too wide.", "Without spin–orbit coupling, a wide gap in r²SCAN of an oxide of Bi is typically within about 10% of the measured edge of absorption."]}, "run_times": {"this_property": ["Our DFT code, r²SCAN single point (80 atoms, 3×3×3 k-mesh): 11 s on 16 vCPUs (AMD EPYC).", "Our DFT code, HSE06 single point with band energies (80 atoms, 2×2×2 k-mesh, bands at 2 k-points): 6.7 min on 32 vCPUs (Intel Xeon).", "Our DFT code, r²SCAN single point with band energies (80 atoms, 3×3×3 k-mesh, bands at 4 k-points): 14 s on 16 vCPUs (AMD EPYC).", "Our DFT code, r²SCAN DFPT Γ-point phonons, permittivity and Born charges with their ground state (80 atoms, 3×3×3 k-mesh, further k-points of its own for the field's response): 8.0 min on 16 vCPUs (AMD EPYC).", "pydefect, finite-size charge corrections, 12 runs: 2 to 3 s each on 4 vCPUs (AMD EPYC), summing to 29 s.", "Our DFT code, r²SCAN single point, 4 runs (80 atoms, 1 k-point): from 23 s to 2.8 min (spin-polarised) on 4 vCPUs (Intel Xeon), summing to 6.0 min.", "Its runs, timed or not, include those on the perfect crystal, and any on an element, but not those behind its hull of competing phases."]}}